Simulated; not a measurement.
{"formula": "Ca7NbSi4O17F", "space_group": "Pc", "property": "point defect", "of": {"defect": "Al on Si's site", "site": ["Si", "2a", 0.0321, 0.4321, 0.4495]}, "method": {"name": "DD-RSH-CAM supercell at one k-point, with the atoms held where r²SCAN left them after a search in PBEsol, and corrected for its size", "program": "VASP 6.6.1, with our DFT code for the band gap and the permittivities, and pydefect 0.10.1 for the correction", "known_error": "Four deep acceptors' levels were 0.4 to 1.2 eV deeper than measured."}, "notes": ["VASP then ran DD-RSH-CAM on three of the defect's structures and on the perfect cell, with the atoms held. Those are the states that were stable in r²SCAN or might become so, and the hybrid hasn't tested any other charge. The valence-band top is the perfect cell's highest level, moved by r²SCAN's step from its k-point to the true top, and the gap of 7.9 eV is DD-RSH-CAM's by our DFT code. DD-RSH-CAM's share of exact exchange falls from 100% at short range to 34% at long range, which is the inverse of the crystal's electronic permittivity, and is half way between at 0.3 Å. Where a band edge is made of d levels whose shell isn't full, DD-RSH-CAM's gap can be far too wide: by 1 to 3 eV in the monoxides from MnO to NiO (Liu et al., 2020, J. Phys.: Condens. Matter 32, 015502). In our tests it is 0.7 eV too wide in TiO₂, whose shell is empty, and in LiCoO₂, whose cobalt has no moment, it is 6.5 eV where HSE06 gives 4.2.", "Only the nearest neighbours are listed, so longer bonds may be left out.", "The remaining notes are on the crystal's structure and ground state.", "In a wide-gap oxide of Ti, V, Nb, Ta, Mo or W, the gap in r²SCAN is typically 0 to 15% below the measured edge of absorption, by our tests."], "caution": "Some of these results are doubtful; see the notes after them.", "values": {"host_band_gap_eV": 7.87, "stable_charges": [0, -1], "transition_levels": [{"charges": "0/-1", "above_valence_band_eV": 2.79, "below_conduction_band_eV": 5.08}]}, "structure": {"cell": {"a": 7.382, "b": 10.436, "c": 10.824, "beta": 109.7}, "sites": [["Ca", "2a", 0, 0.1197, 0], ["Ca", "2a", 0.1358, 0.3345, 0.7345], ["Ca", "2a", 0.2054, 0.1479, 0.3773], ["Ca", "2a", 0.3299, 0.3643, 0.152], ["Ca", "2a", 0.5132, 0.1294, 0.9783], ["Ca", "2a", 0.647, 0.3466, 0.7478], ["Ca", "2a", 0.7135, 0.1677, 0.3908], ["Nb", "2a", 0.8258, 0.3603, 0.1271], ["Si", "2a", 0.0321, 0.4321, 0.4495], ["Si", "2a", 0.3347, 0.0535, 0.6924], ["Si", "2a", 0.4492, 0.4458, 0.4323], ["Si", "2a", 0.8959, 0.0581, 0.7018], ["O", "2a", 0.0158, 0.2805, 0.4687], ["O", "2a", 0.0565, 0.2629, 0.1862], ["O", "2a", 0.1131, 0.0306, 0.6942], ["O", "2a", 0.2602, 0.4733, 0.4776], ["O", "2a", 0.3155, 0.002, 0.5481], ["O", "2a", 0.3912, 0.2021, 0.727], ["O", "2a", 0.4181, 0.4694, 0.8011], ["O", "2a", 0.4561, 0.0348, 0.3138], ["O", "2a", 0.4541, 0.2974, 0.3941], ["O", "2a", 0.6244, 0.4877, 0.5627], ["O", "2a", 0.6418, 0.271, 0.1788], ["O", "2a", 0.7518, 0.2797, 0.9635], ["O", "2a", 0.7622, 0.0058, 0.5608], ["O", "2a", 0.8745, 0.2091, 0.7253], ["O", "2a", 0.9067, 0.4871, 0.3052], ["O", "2a", 0.9031, 0.0236, 0.3302], ["O", "2a", 1.0053, 0.4953, 0.0756], ["F", "2a", 0.233, 0.2528, 0.9564]], "relaxed_in": "r²SCAN", "starting_structure": "a measured one from the Crystallography Open Database"}, "ground_state": {"method": "r²SCAN", "program": "our DFT code", "energy_above_hull_meV_per_atom": 0, "magnetic_order": "none"}, "notes_on_the_results": {"notes": ["Charges from +1 to −1 were calculated, in a supercell of 120 atoms whose images lie 10.9 Å apart. There, at one mean-value k-point, away from Γ, VASP relaxed eleven defect structures with PBEsol, and then, with r²SCAN, the best at each charge that the defect held. A relaxation stops, often at its first step in the second functional, once it is predicted to gain under 4 meV more in the first or 8 meV in the second, and that gain is counted. One that runs out of steps may have up to 50 meV left. The size correction (after Kumagai and Oba) uses a static permittivity of 9.5 to 13.3 by axis. Of three sites it is on the one that is lowest at a charge of −1, by 0.57 and 0.61 eV in PBEsol. Its other charges were started only there, and on another site its levels may differ. Of the four sites that Si has, only three were calculated.", "As the Fermi level rises through the gap, the defect's charge goes from 0 to −1. (0/−1) lies 2.79 eV above the valence-band top and 5.08 eV below the conduction-band bottom. No positive state was found to be stable in the gap.", "Counting from the valence-band top, the study from r²SCAN's energies, in HSE06's gap of 5.6 eV, has (0/−1) at 1.10 eV. That puts (0/−1) 4.49 eV below HSE06's conduction-band bottom.", "At a charge of −1, it has 4 O at 1.72 to 1.77 Å, where Si had 4 O at 1.60 to 1.66 Å. At a charge of 0, with one unpaired electron and 87% of the atoms' spin on one O, it has 4 O at 1.72 to 1.77 Å, where Si had 4 O at 1.60 to 1.66 Å.", "At a charge of 0, DD-RSH-CAM leaves a force of 1.6 eV/Å, net of any in the perfect cell, on an atom, so that state might gain up to some tenths of an eV by relaxing."]}, "run_times": {"this_property": ["Our DFT code, r²SCAN DFPT permittivity and Born charges with their ground state (60 atoms, 20 k-points, further k-points of its own for the field's response): 49 s on 16 vCPUs (AMD EPYC).", "Our DFT code, RPA@r²SCAN dielectric matrix at one q-point with its ground state (60 atoms, 2 k-points, 3,275 empty bands, 100 eV screening cutoff): 6.8 min on 16 vCPUs (AMD EPYC).", "Our DFT code, DD-RSH-CAM single point (60 atoms, 6 k-points): 8.6 min on 16 vCPUs (AMD EPYC).", "Our DFT code, DD-RSH-CAM's screened stand-in single point with band energies (60 atoms, 6 k-points, bands at 3 k-points): 11 min on 16 vCPUs (AMD EPYC).", "Our DFT code, r²SCAN single point (60 atoms, 20 k-points): 20 s on 16 vCPUs (AMD EPYC).", "Our DFT code, HSE06 single point with band energies (60 atoms, 6 k-points, bands at 3 k-points): 11 min on 16 vCPUs (AMD EPYC).", "Our DFT code, r²SCAN single point with band energies (60 atoms, 36 k-points, bands at 4 k-points): 36 s on 16 vCPUs (AMD EPYC).", "Our DFT code, r²SCAN DFPT Γ-point phonons, permittivity and Born charges with their ground state (60 atoms, 20 k-points, further k-points of its own for the field's response): 9.6 min on 16 vCPUs (AMD EPYC).", "pydefect, finite-size charge corrections, 13 runs: 2 to 3 s each on 4 vCPUs, summing to 30 s.", "Its runs, timed or not, include those on the perfect crystal, and the semilocal search for the defect's structures."]}}